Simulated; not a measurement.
{"formula": "Ca2RhHfO6", "space_group": "P2_1/c", "property": "lattice thermal conductivity", "of": {"temperature_K": 600}, "method": {"name": "the phonons' Boltzmann equation with three-phonon, four-phonon and isotope scattering but none by electrons or spins, and wave-like tunnelling between branches, on forces from r²SCAN", "program": "The DFT code, phono3py 4.13 and FourPhonon 1.3, with our own scripts for the force constants", "known_error": "In our test on six metals, against the lattice's part in published calculations that have the electrons' scattering, three came within 15% and three were about 2 to 4 times too high, and four carbides and nitrides that we checked for their high values were 4 to 9 times too high."}, "notes": ["The crystal is taken as perfectly ordered, and any mixing of its elements on one kind of site, as in a solid solution, would usually lower the conductivity, and greatly if their masses differ widely.", "The conductivity is a mean over directions, for the perfect lattice as it is at 0 K, whether or not that survives to this temperature.", "The force constants were fitted to the forces in 70 randomly displaced supercells, without the long-range forces of Born charges, which need a gap.", "The forces are those of the ferromagnetic state that was calculated, at 0 K. Heat that the spins carry is left out, and so is their scattering of phonons. That scattering would lower the lattice's part, above all where the spins are disordered.", "In r²SCAN the crystal has no gap, or one of under 0.1 eV. Heat that electrons carry, which is most of a good metal's, is left out, and so is their scattering of phonons. In our test, InAs, InSb and black phosphorus, whose calculated gaps are under 0.1 eV, came within 13% of their measured conductivities. Cu, TiC and θ-TaN came within 15% of the lattice's part in published calculations that have that scattering, but W was 4 times as high. Al was about 2 to 3.5 times as high as published even without it. TiN, HfN, TaC and NbC, which were checked for their high values, were 4 to 9 times as high as published lattice parts.", "The strongest bonds set the cubic forces' share, which says little of a loosely held atom.", "The carriers' medians are weighted by the heat that each mode carries, and that of the free path needn't be the product of the other two. These medians follow whichever modes still carry the heat, so more scattering can raise them.", "Branches are counted from the lowest at each wavevector.", "The phonons' mesh has 315 wavevectors, and a listed mode's share of the heat is that of all its equivalent wavevectors together. The modes nearest Γ also stand for the longer waves that the mesh misses, so their shares, and those of the lowest frequencies, depend on the mesh.", "Tunnelling between branches is in the conductivity, and is left out of the shares of the heat and of the medians.", "The heat capacity and the diffusivity too are the vibrations' alone.", "The supercells' electrons are smeared by 0.2 eV, which weakens any anomaly that comes from the Fermi surface.", "Wavevectors q are in the reciprocal axes of the conventional cell.", "The values leave out spin–orbit coupling.", "The remaining notes are on the crystal's structure and ground state.", "Without a U, r²SCAN can turn an insulating oxide or halide with moments into a metal.", "The magnetic orders were compared without spin–orbit coupling, which is strong on Rh, and can change which is lowest.", "r²SCAN can give a metal moments that are too large, or that the real one lacks, and can choose the wrong order."], "caution": "Some of these results are doubtful; see the notes after them.", "structure": {"cell": {"a": 5.478, "b": 5.628, "c": 9.495, "beta": 125.02}, "sites": [["Ca", "4e", 0.2343, 0.0518, 0.7494], ["Rh", "2a", 0, 0, 0], ["Hf", "2d", 0.5, 0, 0.5], ["O", "4e", 0.1468, 0.2098, 0.4509], ["O", "4e", 0.243, 0.7041, 0.4481], ["O", "4e", 0.3386, 0.029, 0.2441]], "relaxed_in": "r²SCAN", "starting_structure": "a calculated one from the Alexandria database"}, "values": {"conductivity_W_per_m_K": 3.0, "conductivity_by_axis_W_per_m_K": {"a": 2.8, "b": 2.8, "c": 3.0}, "principal_conductivities_W_per_m_K": [2.7, 2.8, 3.5], "isotopically_pure_conductivity_W_per_m_K": 3.0, "conductivity_in_100_nm_grains_W_per_m_K": 2.4, "conductivity_by_axis_within_one_100_nm_grain_W_per_m_K": {"a": 2.3, "b": 2.3, "c": 2.4}, "frequency_below_which_heat_is_carried_in_100_nm_grains_cm-1": {"50%": 76, "90%": 225}, "percent_of_heat_by_the_lowest_three_branches_in_100_nm_grains": 69, "lattice_thermal_diffusivity_mm2_per_s": 0.92, "isochoric_heat_capacity_MJ_per_m3_K": 3.25, "heat_carriers": {"median_free_path_nm": 21, "median_speed_km_per_s": 3.3, "median_lifetime_ps": 5.4, "percent_of_heat_capacity_that_carries_half_the_heat": 0.4}, "frequency_below_which_heat_is_carried_cm-1": {"50%": 65, "90%": 188}, "percent_of_heat_by_frequency_cm-1": {"0 to 50": 29, "50 to 100": 48, "100 to 150": 10, "150 to 200": 4, "200 to 250": 3, "250 to 300": 2, "over 300": 4}, "percent_of_heat_by_branch": {"1": 25, "2": 24, "3": 26, "4": 4, "5": 4, "6": 2, "7 to 60": 14}, "modes_that_carry_the_most_heat": [{"branch": 3, "at": "q = (1/9, 0, 0)", "equivalent_wavevectors": 2, "frequency_cm-1": 52, "speed_km_per_s": 6.0, "lifetime_ps": 14, "percent_of_heat": 4.0}, {"branch": 3, "at": "q = (0, 1/7, 0)", "equivalent_wavevectors": 2, "frequency_cm-1": 57, "speed_km_per_s": 6.5, "lifetime_ps": 9.3, "percent_of_heat": 3.6}, {"branch": 3, "at": "q = (0, 1/7, 1/5)", "equivalent_wavevectors": 4, "frequency_cm-1": 80, "speed_km_per_s": 6.0, "lifetime_ps": 6.5, "percent_of_heat": 3.4}, {"branch": 3, "at": "q = (0, 0, 1/5)", "equivalent_wavevectors": 2, "frequency_cm-1": 61, "speed_km_per_s": 6.7, "lifetime_ps": 8.5, "percent_of_heat": 3.1}, {"branch": 3, "at": "q = (1/9, 0, −1/5)", "equivalent_wavevectors": 2, "frequency_cm-1": 49, "speed_km_per_s": 6.0, "lifetime_ps": 11, "percent_of_heat": 2.9}, {"branch": 3, "at": "q = (1/9, 1/7, −1/5)", "equivalent_wavevectors": 4, "frequency_cm-1": 76, "speed_km_per_s": 5.9, "lifetime_ps": 5.4, "percent_of_heat": 2.8}, {"branch": 3, "at": "q = (1/9, 1/7, 0)", "equivalent_wavevectors": 4, "frequency_cm-1": 77, "speed_km_per_s": 6.0, "lifetime_ps": 4.5, "percent_of_heat": 2.4}, {"branch": 1, "at": "q = (1/9, 0, −1/5)", "equivalent_wavevectors": 2, "frequency_cm-1": 29, "speed_km_per_s": 4.0, "lifetime_ps": 19, "percent_of_heat": 2.3}], "heat_capacity_weighted_anharmonic_linewidth_percent_of_frequency": 4.3, "cubic_forces_at_classical_thermal_displacements_percent_of_harmonic": 22, "four_phonon_percent_of_heat_carrying_phonons_scattering": 13, "tunnelling_percent_of_conductivity": 20}, "ground_state": {"method": "r²SCAN", "program": "dft", "energy_above_hull_meV_per_atom": 38, "magnetic_order": "ferromagnetic"}, "notes_on_the_results": {"notes": ["The direction of the lowest principal value lies 18° from a.", "The conductivity would be 13% higher without four-phonon scattering, and unchanged in the relaxation-time approximation.", "Our own correction for the longest sound waves, which phono3py's mesh samples poorly, gives 15% of the conductivity.", "The grains' walls are taken to scatter every phonon. The conductivity in grains includes 0.59 W/(m K) of tunnelling, which was calculated again with the walls' scattering added to the modes' widths. The values by axis within one grain include tunnelling.", "Tunnelling isn't calculated again for the mean values without four-phonon scattering and with one isotope of each element, but is held at 0.59 W/(m K).", "By the fitted force constants, the lowest optical mode at Γ is 90 cm⁻¹, moving the atoms mostly along a, with 61% of its kinetic energy on Hf, 14% on Ca, 13% on O and 12% on Rh; and the lowest mode of the waves that double the cell, at q = (0, 0, 1/2), is 67 cm⁻¹, moving the atoms mostly along a, with 50% of its kinetic energy on Hf, 18% on O, 17% on Rh and 15% on Ca. A mode can be low because its atoms are heavy, so these shares needn't show which atom is held most loosely.", "At 600 K its phonons are strongly damped. Heat then also shifts their frequencies, which is left out, and can change the value by a third or more.", "A separate calculation of its harmonic spectrum, by frozen waves, found no imaginary mode at its own wavevectors."]}, "run_times": {"this_property": ["Drawing of randomly displaced supercells: 2 s on 4 vCPUs (AMD EPYC).", "r²SCAN single point, 74 runs (spin-polarised): from 50 s (60 atoms, 30 k-points) to 6.2 min (100 atoms, 48 k-points) on 16 vCPUs, summing to 3.1 h.", "phono3py and FourPhonon, phonon Boltzmann transport with three-phonon scattering and randomly sampled four-phonon processes, after a fit of force constants to given forces (20 atoms, 315 three-phonon q-points): 5.3 min on 16 vCPUs (AMD EPYC).", "Together these used 50 vCPU-hours."]}}